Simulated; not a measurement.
{"formula": "SmRh2", "space_group": "Fd-3m", "property": "relaxed structure and ground state", "method": {"name": "BEEF-vdW", "program": "VASP 6.6.1", "in_general": "The crystal is relaxed with density functional theory in VASP, a plane-wave PAW code, using BEEF-vdW, a nonlocal van der Waals functional that was trained on molecules, solids and surfaces, with spin. DFT starts from a learned potential's guess (PET-MAD or PET-OMat) where that lies near the starting structure, and from the starting structure too where the guess goes far. A few collinear magnetic orders are tried wherever a moment survives, and the relaxation keeps the starting symmetry unless such an order lowers it. All this is at 0 K, for perfectly ordered crystals, without zero-point energy, spin–orbit coupling or a Hubbard U. VASP gives the energies, forces and stresses, and our own optimiser moves the atoms and the cell, with the stress corrected for the finite cutoff.", "caveats": ["Holding 4f in the core can leave false steps in formation energy against La and Lu, which keep it in the valence. We haven't measured them in BEEF-vdW. A frozen 4f shell overstates the lanthanides' contraction. In our r²SCAN tests against measured cells, insulators' volumes were typically 2% too large with Pr or Nd and 1 to 2% too small with Dy to Tm, against 0.5% too large with Y, La or Lu.", "Our PAW files hold the 4f electrons of Sm in the core, as those of a trivalent ion, so its 4f moments and levels are left out unless a method treats that shell by name."]}, "notes": ["Sm is calculated as trivalent, with its 4f electrons held in the core, so their moment and levels are left out.", "Holding 4f in the core can leave false steps in formation energy against La and Lu, which keep it in the valence. We haven't measured them in BEEF-vdW. A frozen 4f shell overstates the lanthanides' contraction. In our r²SCAN tests against measured cells, insulators' volumes were typically 2% too large with Pr or Nd and 1 to 2% too small with Dy to Tm, against 0.5% too large with Y, La or Lu."], "structure": {"origin_choice": 2, "cell": {"a": 7.651}, "sites": [["Sm", "8a", 0.125, 0.125, 0.125], ["Rh", "16d", 0.5, 0.5, 0.5]], "relaxed_in": "BEEF-vdW", "starting_structure": "a measured one from the Crystallography Open Database", "before_relaxation": {"space_group": "Fd-3m", "origin_choice": 2, "cell": {"a": 7.54}, "sites": [["Sm", "8a", 0.125, 0.125, 0.125], ["Rh", "16d", 0.5, 0.5, 0.5]]}}, "values": {"volume_Å3_per_atom": 18.66, "density_g_per_cm3": 10.57, "formation_energy_eV_per_atom": -0.706, "band_gap_eV": 0.0, "magnetic_order_without_4f_moments": "none"}, "measured": ["Measured at an unlisted temperature: a = 7.540 Å (Zeitschrift für Metallkunde 64, 197, 1973; COD 1538084). The relaxed volume is 4.5% larger."], "notes_on_the_results": {"notes": ["Relaxed SmRh₂: space group Fd-3m, 6 atoms in the primitive cell, 18.66 Å³ per atom, 10.57 g/cm³", "Neighbours: Sm has 12 Rh at 3.17 Å and 4 Sm at 3.31 Å. Rh has 6 Rh at 2.70 Å and 6 Sm at 3.17 Å [icosahedron].", "Formation energy: −0.706 eV per atom, from rhombohedral Sm (space group R-3m) and fcc Rh (space group Fm-3m).", "Magnetism: no moments. No lower state came from starting with parallel spins. Sm's 4f moment is left out, since its 4f electrons are held in the core.", "Band gap (BEEF-vdW): none, so it is a metal. The density of states at the Fermi level, averaged over about 0.1 eV, is 0.52 per eV per atom."]}, "run_times": {"this_calculation": ["The learned potential PET-OMat, first guess at the structure, which DFT may not use (6 atoms): 7 s on 4 vCPUs (AMD EPYC).", "VASP, BEEF-vdW single point, 4 runs (6 atoms): from 30 s (4×4×4 k-mesh, spin-polarised, light settings) to 57 s (6×6×6 k-mesh, spin-polarised, light settings) on 16 vCPUs, summing to 2.8 min.", "The learned potential PET-OMat, finite-difference Hessian to precondition DFT's relaxation (6 atoms): 11 s on 4 vCPUs (AMD EPYC).", "VASP, BEEF-vdW relaxation (6 atoms, 6×6×6 k-mesh, 3 steps): 99 s on 16 vCPUs (AMD EPYC).", "VASP, BEEF-vdW single point with band energies (6 atoms, 432 k-points, bands at 45 k-points): 62 s on 16 vCPUs (AMD EPYC).", "Together these used 88 vCPU-minutes."]}}